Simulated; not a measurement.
{"material": "amorphous Hf₆₀Ba₂₁La₁₉ oxide", "family": "optical oxide films and glasses", "design": {"base": "Hf", "second": "Ba", "second_percent": 21, "third": "La", "third_percent": 19, "fourth": null, "fourth_percent": 0}, "nominal_atomic_percent": {"Ba": 7.79, "Hf": 22.26, "La": 7.05, "O": 62.89}, "method": "The learned potential PET-MAD-S 1.6 cooled 6 melts of about 100 atoms (starting temperature 4400 to 4500 K) at 96 to 99 K/ps, with its pressure corrected to DFT's, to 45% of their starting temperature, and then to 300 K in a few ps. r²SCAN+rVV10 then relaxed each glass's atoms and volume at 0 K. Springs kept the hot anions from pairing. So fast a quench leaves more disorder than a real glass has, and the composition may really crystallise or unmix. VASP then calculated the cells in r²SCAN+rVV10 at one k-point, without spin. A cell counts as relaxed if no force is over 0.15 eV/Å. A learned potential proposes how the ions follow a strain or a field, and directions in which it slides are pinned. That can leave one cell's modulus a fifth too high. The moduli are Voigt's averages, an upper bound. Neighbours are counted within 1.32 times the cation's usual distance to its three nearest anions, and their means are over the cations. The mean bond length averages each kind of bond's median. The formation energy is from the elements' crystals and molecules, whose runs had their own cutoff and k-meshes, with no correction. The electrons' responses are plain r²SCAN's. The spectrum is of independent electrons on a finer mesh, with the empty bands raised by HSE06's shift. Tauc's line is fitted where α is 30,000 to 200,000 per cm, and no gap is given where it ends well below the cells' lowest transitions. The index is at 633 nm, from ε∞ in a finite field, with that spectrum's dispersion.", "check_against_measurements": {"summary": "Against measurements on dense films and bulk glasses of oxides and oxynitrides, this method's mean error, and its root-mean-square error in a change, were: density 1% low and 5% (45 cases); Young's modulus 18% low and 21% (29 cases); index 1% high and 3% (34 cases); dielectric constant κ 3% low and 37% (76 cases); Tauc gap 13% low and 23% (31 cases, and 1 with no value). Over amorphous materials of all sorts, they were 1% high and 2% for 50 bond lengths, and 1% high and 13% for 53 coordination numbers. No formation energy or thermal conductivity was compared.", "properties": {"density": {"bar": "met", "least_change_taken_as_resolved": "12%"}, "Young's modulus": {"bar": "missed, with an error in a change of 21% (23% among films), against a bar of 11% and 64% for predicting no change", "least_change_taken_as_resolved": "26%"}, "refractive index": {"bar": "missed, with an error in a change of 4.1% among films, against a bar of 3.5% and 19% for predicting no change", "least_change_taken_as_resolved": "7%"}, "dielectric constant κ": {"bar": "missed, with an error in a change of 37% (45% among films), against a bar of 15% and 90% for predicting no change", "least_change_taken_as_resolved": "57%"}, "Tauc gap": {"bar": "missed, with an error in a change of 23%, against a bar of 9% and 39% for predicting no change", "least_change_taken_as_resolved": "26%"}, "mean bond length": {"bar": "missed, with an error in a change of 2.7% among films, against a bar of 2% and 22% for predicting no change", "least_change_taken_as_resolved": "4%"}, "mean coordination number": {"bar": "missed, with an error in a change of 13% (15% among films), against a bar of 10% and 69% for predicting no change", "least_change_taken_as_resolved": "17%"}}}, "density_g_per_cm3": {"mean": 7.563, "standard_error": 0.062, "cells": 6}, "youngs_modulus_gpa": {"mean": 86.018, "standard_error": 7.444, "cells": 6}, "refractive_index": {"mean": 1.981, "standard_error": 0.01, "cells": 4}, "static_dielectric_constant": {"mean": 17.76, "standard_error": 0.319, "cells": 4}, "tauc_gap_ev": {"mean": 5.409, "standard_error": 0.047, "cells": 4}, "mean_coordination": {"mean": 6.332, "standard_error": 0.067, "cells": 6}, "mean_bond_length_angstrom": {"mean": 2.332, "standard_error": 0.008, "cells": 6}, "formation_energy_ev_per_atom": {"mean": -3.649, "standard_error": 0.007, "cells": 6}, "reuss_lower_bound_on_youngs_modulus_gpa": 76.199, "neighbours": {"Ba": {"O": {"number": 7.17, "median_distance_angstrom": 2.778}}, "Hf": {"O": {"number": 5.851, "median_distance_angstrom": 2.081}}, "La": {"O": {"number": 6.929, "median_distance_angstrom": 2.49}}, "O": {"Ba": {"number": 0.892, "median_distance_angstrom": 2.778}, "Hf": {"number": 2.074, "median_distance_angstrom": 2.081}, "La": {"number": 0.77, "median_distance_angstrom": 2.49}}}, "spectrum": {"note": "Near and below the gap it includes the defect states that so fast a quench leaves.", "photon_energy_ev": [4.4, 4.9, 5.4, 5.9, 6.4, 6.9, 7.4, 7.9, 8.4], "epsilon_2": [0.0, 0.001, 0.051, 0.334, 1.188, 2.542, 3.789, 4.364, 4.626]}, "notes_on_the_results": {"remarks": ["HSE06's highest filled and lowest empty levels at Γ, which may be a defect's, lie 4.91, 5.16, 5.32, 4.90 eV apart in the cells. It puts the six levels on each side of the gap 1.07 eV further apart, on average, than r²SCAN does.", "Tauc's line is fitted to the cells' mean r²SCAN spectrum of independent electrons, raised by that much, where α is 30,000 to 200,000 cm⁻¹. α first reaches 10,000 cm⁻¹ at 5.50 eV and 100,000 cm⁻¹ at 6.25 eV.", "The cells' own indices are 1.964, 1.996, 2.001, 1.964, and those cells' mean density is 7.547 g/cm³."]}, "run_times": ["melt and quench on the learned potential PET-MAD-S 1.6 (with VASP's single points, to correct its pressure), 6 runs (97 to 102 atoms): 7,905 to 15,124 s each on 4 vCPUs (AMD EPYC).", "r²SCAN+rVV10 relaxation in VASP, 6 runs (97 to 102 atoms): 561 to 1,991 s each on 16 vCPUs (AMD EPYC, Intel Xeon).", "r²SCAN response to a field in VASP, 4 runs (97 to 102 atoms): 2,938 to 3,536 s each on 16 vCPUs (AMD EPYC, Intel Xeon).", "r²SCAN+rVV10 force constants in VASP, 4 runs (97 to 102 atoms): 623 to 1,901 s each on 16 vCPUs (AMD EPYC, Intel Xeon).", "r²SCAN+rVV10 elastic constants in VASP, 6 runs (97 to 102 atoms): 1,389 to 4,612 s each on 16 vCPUs (AMD EPYC, Intel Xeon).", "HSE06 levels in VASP, 4 runs (97 to 102 atoms): 349 to 463 s each on 16 vCPUs (AMD EPYC, Intel Xeon).", "r²SCAN optical spectrum in VASP, 4 runs (97 to 102 atoms): 898 to 2,096 s each on 16 vCPUs (AMD EPYC, Intel Xeon)."]}